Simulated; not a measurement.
{"formula": "MoNi3", "space_group": "Pmmn", "property": "surface energy and work function", "of": {"face": "(0 0 1)", "termination": "2 Ni, with MoNi at 0.80 Å beneath it as cut"}, "method": {"name": "r²SCAN on a slab", "program": "dft", "known_error": "In our r²SCAN tests, work functions were 0.2 eV too low on average and up to 0.7 (37 faces of 16 crystals), and five elements' mean surface energies within 21% of measurement; compounds' are untested."}, "notes": ["The slab has no spin, so any moment that Ni would take up at the face is left out.", "The surface stress is rough: in our test on one face of a metal, it went from 0.8 to 1.9 N/m with the mesh and the thickness.", "The cut breaks 38.3 Ni–Ni (2.51 to 2.53 Å) and 19.2 Mo–Ni (2.56 Å) bonds per nm², for the two new faces together.", "The slab is bare and stoichiometric. A learned potential (PET-OMat) chose its cut and starting positions, from which r²SCAN relaxed it. A reconstruction may have been missed, and no other thickness was tried."], "caution": "The crystal's structure or ground state is in some doubt; see the notes after the results.", "structure": {"origin_choice": 2, "cell": {"a": 4.199, "b": 4.973, "c": 4.422}, "sites": [["Mo", "2a", 0.25, 0.25, 0.1543], ["Ni", "2b", 0.25, 0.75, 0.1667], ["Ni", "4e", 0.25, -0.0014, 0.6596]], "relaxed_in": "r²SCAN", "starting_structure": "a measured one from the Crystallography Open Database", "slab": {"atoms": 24, "thickness_A": 13.3, "surface_cell": {"a": 4.2, "b": 4.97, "gamma": 90.0}}}, "values": {"surface_energy_J_per_m2": 2.39, "work_function_eV": 4.88, "tensile_surface_stress_averaged_over_directions_N_per_m": 2.0, "outer_atoms_move_out_from_slab_middle_A": {"Ni": -0.12}}, "ground_state": {"method": "r²SCAN", "program": "dft", "energy_above_hull_meV_per_atom": 0, "magnetic_order": "none"}, "notes_on_the_results": {"notes": ["The remaining notes are on the crystal's structure and ground state.", "Learned potentials relaxed some other structures of this formula and put them higher, and DFT didn't calculate them, so one may still be lower."]}, "run_times": {"this_property": ["The learned potential PET-OMat, first guess at the structure, which DFT may not use (8 atoms): 9 s on 4 vCPUs (AMD EPYC).", "The learned potential PET-OMat, screening and relaxations of candidate slabs, 3 runs (at most 112 atoms): from 19 s (1 face) to 80 s (13 faces) on 16 vCPUs, summing to 2.2 min.", "r²SCAN relaxation in a fixed cell, 4 runs (cell with vacuum, 4 steps): from 75 s (24 atoms, 72 k-points) to 6.6 min (48 atoms, 45 k-points) on 16 vCPUs, summing to 15 min.", "r²SCAN single point, 8 runs: from 14 s (8 atoms, 2,145 k-points) to 2.2 min (24 atoms, 169 k-points, cell with vacuum) on 16 vCPUs (AMD EPYC), summing to 7.2 min.", "Together these used 6.4 vCPU-hours.", "These runs were for 4 cuts of its faces together."]}}